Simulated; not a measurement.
{"property": "hyperfine couplings of a paramagnetic defect, as ESR and ENDOR would see them", "host": "hexagonal La₂O₃", "formula": "La2O3", "defect": "Hf on a site of La next to Hf on a site of La", "symbol": "Hf_La–Hf_La", "charge": 1, "spin_S": "1/2", "method": "Every coupling is calculated by DFT, and not measured, in the plane-wave PAW program VASP 6.6.1 (a patched build), with the tensors as in Szász, Hornos, Marsman and Gali (Phys. Rev. B 88, 075202). Each is under its method's name: the screened hybrid HSE06; DD-PBE0, an unscreened hybrid with a share of 1/ε∞ = 0.225 of exact exchange (with ε∞ from r²SCAN in our DFT code); the meta-GGA r²SCAN; or the GGA PBEsol. With less exact exchange a trapped carrier tends to spread further. The cell has 120 sites, on r²SCAN's lattice from our DFT code, with the Γ point alone, a cutoff of 400 eV and the PAW files Hf_sv, La_GW and O. The starting structure and the spin came from an earlier search over sites, shapes and spins, in r²SCAN and HSE06 in our DFT code. HSE06 relaxed it at that spin, aiming at forces under 0.05 eV/Å. Each method was then made self-consistent at that one structure and spin, from HSE06's orbitals. The contact term includes VASP's perturbative term for the core's polarisation at O, which VASP finds with a GGA's potential in every method. It leaves out the frozen core's polarisation at Hf and La. No quadrupole coupling is given for Hf and La, as the field gradient there depends too much on the PAW file or on spin–orbit coupling. The calculation is scalar-relativistic, with no spin–orbit coupling, and so has no g shift and no orbital term. It has no vibrations either. Nuclear spins, moments and abundances are from EasySpin's table, after Stone (IAEA INDC(NDS)-0658 and 0650).", "lab_check": "For nuclei other than transition-metal guests' own, the method passed its check against 73 measured couplings of 45 centres: HSE06's median error in a coupling's size was 7%, with 65 within 30%. DD-PBE0's was 7%, r²SCAN's 10% and PBEsol's 19%. HSE06's median error in 16 measured quadrupole couplings' sizes was 8%, and 58 of 71 centres had the point group of their source's model. Signs weren't checked, and many of the measured values were read from abstracts or from others' tables. Another 8 measured centres have no finished calculation.", "known_error": "In tests in HSE06 on a few centres, the largest coupling of the atom with the most spin changed by up to 7% in a cell twice as large (5 centres, in SiC, AlN, Si₃N₄ and HfO₂), by up to 3% with a higher cutoff and finer grids (9 centres), and by under 1% when relaxed further (10). In the first two of those tests, weaker couplings changed by up to 11% and 6%. All of those were at the Γ point. For five more centres in smaller cells of InGaZnO₄, In₂O₃ and ZnO, three of them at a mean-value point, the higher cutoff and finer grids changed none by over 4%. In narrower gaps the spin reaches further, and the errors are larger: for Se⁺ in Si, in PBEsol, 512 sites on a mesh changed the nearest Si's coupling by about 20%, and a weaker one by over a factor of two. Each PAW file was tested on a few small radicals or free ions, against all-electron X2C in PySCF in the same functional, with the coupling's operator by our own code. Each isotope below has VASP's error in a for the worst test with s-like spin, and for the worst with pure p or d spin, whose a comes from polarisation alone, where there was such a test. Those errors are percentages of the all-electron HSE06 value, and a positive one lies on the side away from zero. With p or d spin, much of r²SCAN's and PBEsol's difference from HSE06 in a is this error in the core's treatment, so b and the atoms' spins compare the functionals more fairly. The field gradients weren't tested in that way. Quadrupole couplings of B, Zn, Ga, Ge and In may be somewhat off. Searching 61 defects again, with three times the random moves, found a lower state at 7 of their 183 stable charges (4%).", "definitions": "Couplings are for H = S·A·I, with the state's whole spin S, and include the sign of the isotope's magnetic moment. The isotropic part a is the contact term. The axial part b is half of the dipolar principal value of largest size, so an axial tensor has a + 2b along its axis and a − b across it. At g = 2, 28.0 MHz splits a line by 1 mT. Vzz is the electric field gradient's principal value of largest size, and η is |Vxx − Vyy|/|Vzz|. In the methods other than HSE06, b and Vzz are from the principal values whose axes lie nearest to HSE06's. An atom's spin is the net spin, in electrons, of all the space that is nearer to it than to any other atom, so a vacancy's is shared among its neighbours. The parts by angular momentum are those within its PAW sphere, which misses much of a diffuse orbital and can take in some of a neighbour's. Places are in Å from the defect's middle. They and the axes are in the Cartesian frame of the primitive cell below. A small v is a vacancy.", "notes": ["In the search this charge was never the lowest, at any Fermi level in the gap, so it would be seen only out of equilibrium, as after light or irradiation."], "structure_in_HSE06": {"in_words": "One O lies between the sites, with 1 Hf at 2.02 Å, 3 La at 2.46 to 2.72 Å and 4 O at 2.83 to 3.05 Å. One Hf lies on a 7-fold site of La, with 6 O at 2.10 to 2.15 Å. One Hf lies 0.33 Å from a 7-fold site of La, with 5 O at 2.02 to 2.12 Å. A 4-fold site of O is empty, 1.12 Å from the O, 2.66 Å from the Hf and 2.53 Å from the Hf. A host's atom between the sites, with an empty site beside it, has sometimes just swung aside, with its bonds whole.", "atoms_as_element_x_y_z_spin": ["O -0.18 -0.10 -1.29 0.01", "Hf -0.67 -0.36 2.34 0.00", "Hf 1.51 0.85 -0.73 0.13", "O 3.03 -0.45 -0.29 0.07", "O 1.14 2.82 -0.31 0.07", "O 2.85 1.61 -2.16 0.02", "O -2.23 0.57 1.29 0.00", "O 0.95 0.54 1.28 0.06", "O -0.64 -2.21 1.30 0.00", "O -2.23 -1.24 3.48 0.00", "O -0.62 1.43 3.48 0.00", "O 0.90 -1.25 3.51 0.00", "La -0.55 -2.53 -1.08 0.00", "La -2.49 0.79 -1.08 0.00", "La -0.68 -0.27 -3.96 0.00", "O -0.91 2.28 -2.65 0.00", "O 1.58 -1.94 -2.59 0.00", "O -2.63 -1.47 -2.49 0.00", "La 1.30 2.85 2.10 0.11", "La 3.13 -0.34 2.11 0.10", "La -0.66 -2.58 5.16 0.00", "O -0.68 -0.33 5.94 0.00", "La -2.60 0.76 5.18 0.00", "La 5.12 0.69 -0.89 0.05", "La 3.20 4.06 -0.88 0.05", "La 1.29 0.70 5.21 0.00"]}, "spin_on_all_atoms_by_element": {"HSE06": {"Hf": 0.13, "La": 0.41, "O": 0.46}, "DD-PBE0": {"Hf": 0.13, "La": 0.41, "O": 0.46}, "r²SCAN": {"Hf": 0.12, "La": 0.43, "O": 0.44}, "PBEsol": {"Hf": 0.12, "La": 0.46, "O": 0.43}}, "isotopes": {"¹⁷⁷Hf": {"I": "7/2", "γ/2π_MHz/T": 1.728, "Q_barn": 3.37, "natural_abundance_percent": 18.6, "tests_on_radicals": {"with pure d spin": "none", "with s-like spin": {"all_electron_a_in_HSE06_MHz": 511, "VASP's_error_percent": {"HSE06": 10, "r²SCAN": 10, "PBEsol": 12}}, "VASP's_error_in_b_in_HSE06_percent": -7}}, "¹⁷O": {"I": "5/2", "γ/2π_MHz/T": -5.774, "Q_barn": -0.0256, "natural_abundance_percent": 0.038, "tests_on_radicals": {"with s-like spin": {"all_electron_a_in_HSE06_MHz": -275, "VASP's_error_percent": {"HSE06": 3, "r²SCAN": 15, "PBEsol": 6}}, "with pure p spin": {"all_electron_a_in_HSE06_MHz": -58.8, "VASP's_error_percent": {"HSE06": 5, "r²SCAN": 69, "PBEsol": 19}}, "VASP's_error_in_b_in_HSE06_percent": 2}}, "¹³⁹La": {"I": "7/2", "γ/2π_MHz/T": 6.061, "Q_barn": 0.2, "natural_abundance_percent": 99.91, "tests_on_radicals": {"with pure d spin": "none", "with s-like spin": {"all_electron_a_in_HSE06_MHz": 2920, "VASP's_error_percent": {"HSE06": -8, "r²SCAN": -11, "PBEsol": -17}}, "VASP's_error_in_b_in_HSE06_percent": -2}}}, "about_the_shells": "No symmetry was imposed on the runs. The approximate point group has those of the crystal's operations that keep the nearby atoms within 0.07 Å (0.2 Å in a flexible network, if its bonds match), and the main spins and their couplings within 15%, in HSE06 or on a mesh if one was run. Spins and tensors are averaged over it, since the supercell and its k-point often have less symmetry than the defect. Where they split like nuclei by more than that, the group found is too low. A shell is the nuclei of one element that lie about as far from the defect's middle and whose principal values match within about 5% of the largest, by symmetry or by chance. Its values are their mean, and its place, neighbours and axis are those of one of them. Only the defect's own atoms, those with the most spin and the most strongly coupled are given, and none that lies nearly as close to the defect's image in the next cell. The values are for one frozen structure, whose spin can be gathered on fewer atoms than ESR finds. A real centre that hops or tunnels between like distortions shows their average, and one on another of the host's sites may differ.", "approximate_point_group": "C1", "shells": [{"nucleus": "¹⁷⁷Hf", "count": 1, "role": "the defect's own and the one with the most spin in HSE06", "place_Å": "1.51 0.85 -0.73", "neighbours": "5 O at 2.02 to 2.12 Å", "spin_on_each_atom": {"HSE06": 0.128, "DD-PBE0": 0.126, "r²SCAN": 0.119, "PBEsol": 0.112}, "spin_in_its_sphere_in_HSE06": {"s": 0.001, "p": 0.003, "d": 0.06}, "isotropic_a_MHz": {"HSE06": 11.4, "DD-PBE0": 11.3, "r²SCAN": 8.51}, "axial_b_MHz": {"HSE06": 5.33, "DD-PBE0": 5.38, "r²SCAN": 4.92, "PBEsol": 5.04}, "principal_values_in_HSE06_MHz": [22.1, 6.4, 5.77], "axis_of_b_in_HSE06": "0.80 0.45 0.41"}, {"nucleus": "¹⁷⁷Hf", "count": 1, "role": "the defect's own", "place_Å": "-0.67 -0.36 2.34", "from_the_nearest_atom_with_the_most_spin_Å": 3.96, "neighbours": "6 O at 2.10 to 2.15 Å", "spin_on_each_atom": {"HSE06": 0.005, "DD-PBE0": 0.005, "r²SCAN": 0.005, "PBEsol": 0.005}, "spin_in_its_sphere_in_HSE06": {"d": 0.003}, "isotropic_a_MHz": {"HSE06": 17.8, "DD-PBE0": 17.9, "r²SCAN": 17.2, "PBEsol": 19.3}, "axial_b_MHz": {"HSE06": 0.51, "DD-PBE0": 0.52, "r²SCAN": 0.51, "PBEsol": 0.48}, "principal_values_in_HSE06_MHz": [18.8, 17.4, 17.2], "axis_of_b_in_HSE06": "0.78 0.46 -0.42"}, {"nucleus": "¹⁷O", "count": 1, "role": "the defect's own", "place_Å": "-0.18 -0.10 -1.29", "from_the_nearest_atom_with_the_most_spin_Å": 2.02, "neighbours": "1 Hf at 2.02 Å and 3 La at 2.46 to 2.72 Å", "spin_on_each_atom": {"HSE06": 0.009, "DD-PBE0": 0.009, "r²SCAN": 0.01, "PBEsol": 0.01}, "spin_in_its_sphere_in_HSE06": {"s": 0.001, "p": 0.004}, "isotropic_a_MHz": {"HSE06": -9.32, "DD-PBE0": -9.27, "r²SCAN": -9.12, "PBEsol": -8.54}, "core's_part_of_a_in_HSE06_MHz": 0.52, "axial_b_MHz": {"HSE06": -1.05, "DD-PBE0": -1.07, "r²SCAN": -1.15, "PBEsol": -1.0}, "principal_values_in_HSE06_MHz": [-11.4, -8.28, -8.27], "axis_of_b_in_HSE06": "0.87 0.48 -0.13", "quadrupole_coupling_eQVzz/h_MHz": {"HSE06": 0.93, "DD-PBE0": 0.92, "r²SCAN": 0.92, "PBEsol": 0.89}, "η_in_HSE06": 0.64}, {"nucleus": "¹³⁹La", "count": 2, "place_Å": "1.30 2.85 2.10", "from_the_nearest_atom_with_the_most_spin_Å": 3.48, "neighbours": "7 O at 2.38 to 3.04 Å", "spin_on_each_atom": {"HSE06": 0.107, "DD-PBE0": 0.107, "r²SCAN": 0.108, "PBEsol": 0.104}, "spin_in_its_sphere_in_HSE06": {"s": 0.001, "p": 0.004, "d": 0.042, "f": 0.011}, "isotropic_a_MHz": {"HSE06": 27.8, "DD-PBE0": 27.6, "r²SCAN": 33.8, "PBEsol": 35.8}, "axial_b_MHz": {"HSE06": 5.8, "DD-PBE0": 6.06, "r²SCAN": 5.69, "PBEsol": 6.2}, "principal_values_in_HSE06_MHz": [39.4, 22.5, 21.6], "axis_of_b_in_HSE06": "0.74 -0.55 -0.38"}, {"nucleus": "¹³⁹La", "count": 1, "place_Å": "-0.71 4.16 -0.99", "from_the_nearest_atom_with_the_most_spin_Å": 3.99, "neighbours": "7 O at 2.38 to 2.73 Å", "spin_on_each_atom": {"HSE06": 0.006, "DD-PBE0": 0.006, "r²SCAN": 0.007, "PBEsol": 0.009}, "spin_in_its_sphere_in_HSE06": {"d": 0.003, "f": 0.001}, "isotropic_a_MHz": {"HSE06": 22.9, "DD-PBE0": 23.1, "r²SCAN": 21.4, "PBEsol": 23.7}, "axial_b_MHz": {"HSE06": -0.49, "DD-PBE0": -0.49, "r²SCAN": -0.47, "PBEsol": -0.47}, "principal_values_in_HSE06_MHz": [23.8, 22.9, 21.9]}, {"nucleus": "¹³⁹La", "count": 1, "place_Å": "3.27 -2.74 -0.96", "from_the_nearest_atom_with_the_most_spin_Å": 4.01, "neighbours": "7 O at 2.39 to 2.63 Å", "spin_on_each_atom": {"HSE06": 0.005, "DD-PBE0": 0.005, "r²SCAN": 0.006, "PBEsol": 0.008}, "spin_in_its_sphere_in_HSE06": {"d": 0.003, "f": 0.001}, "isotropic_a_MHz": {"HSE06": 20.0, "DD-PBE0": 20.1, "r²SCAN": 19.0, "PBEsol": 20.8}, "axial_b_MHz": {"HSE06": 0.52, "DD-PBE0": 0.53, "r²SCAN": 0.55, "PBEsol": 0.45}, "principal_values_in_HSE06_MHz": [21.0, 19.9, 19.0]}, {"nucleus": "¹³⁹La", "count": 1, "place_Å": "5.19 2.94 2.08", "from_the_nearest_atom_with_the_most_spin_Å": 5.08, "neighbours": "7 O at 2.40 to 2.85 Å", "spin_on_each_atom": {"HSE06": 0.05, "DD-PBE0": 0.05, "r²SCAN": 0.053, "PBEsol": 0.056}, "spin_in_its_sphere_in_HSE06": {"p": 0.002, "d": 0.02, "f": 0.007}, "isotropic_a_MHz": {"HSE06": -11.9, "DD-PBE0": -11.9, "r²SCAN": -11.6, "PBEsol": -5.25}, "axial_b_MHz": {"HSE06": 3.01, "DD-PBE0": 3.15, "r²SCAN": 3.21, "PBEsol": 3.53}, "principal_values_in_HSE06_MHz": [-15.6, -14.3, -5.91], "axis_of_b_in_HSE06": "0.79 0.44 0.44"}, {"nucleus": "¹⁷O", "count": 2, "place_Å": "1.14 2.82 -0.31", "from_the_nearest_atom_with_the_most_spin_Å": 2.05, "neighbours": "1 Hf at 2.05 Å and 3 La at 2.39 to 2.46 Å", "spin_on_each_atom": {"HSE06": 0.068, "DD-PBE0": 0.068, "r²SCAN": 0.064, "PBEsol": 0.058}, "spin_in_its_sphere_in_HSE06": {"s": 0.001, "p": 0.018}, "isotropic_a_MHz": {"HSE06": -4.19, "DD-PBE0": -4.04, "r²SCAN": -6.11, "PBEsol": -1.59}, "core's_part_of_a_in_HSE06_MHz": 3.21, "axial_b_MHz": {"HSE06": -4.44, "DD-PBE0": -4.45, "r²SCAN": -4.54, "PBEsol": -3.56}, "principal_values_in_HSE06_MHz": [-13.1, 0.32, 0.17], "axis_of_b_in_HSE06": "0.86 -0.38 0.33", "quadrupole_coupling_eQVzz/h_MHz": {"HSE06": 0.6, "DD-PBE0": 0.6, "r²SCAN": 0.6, "PBEsol": 0.55}, "η_in_HSE06": 0.94}], "agreement_between_methods": {"about": "Each is against HSE06. The overlap is 1 − Σ|s − s′|/Σ(|s| + |s′|) over all atoms, and is 1 where their spins are the same. The counts and the mean are over the shells above that have a principal value of 5 MHz or more in HSE06, and the mean is of the changes' sizes, in the principal value whose axis lies nearest to that of HSE06's largest. DD-PBE0 has nearly HSE06's share of exact exchange in this host, so their agreement is little test.", "DD-PBE0": {"overlap_of_the_atoms'_spins": 1.0, "shells_with_the_same_sign_of_a": "8 of 8", "same_strongest_shell": true, "mean_change_in_the_largest_principal_value_percent": 1}, "r²SCAN": {"overlap_of_the_atoms'_spins": 0.97, "shells_with_the_same_sign_of_a": "8 of 8", "same_strongest_shell": true, "mean_change_in_the_largest_principal_value_percent": 8}, "PBEsol": {"overlap_of_the_atoms'_spins": 0.93, "shells_with_the_same_sign_of_a": "8 of 8", "same_strongest_shell": true, "mean_change_in_the_largest_principal_value_percent": 15}}, "host_crystal": {"space_group": "P-3m1", "primitive_cell_Å": ["3.9352 0.0000 0.0000", "-1.9676 3.4080 0.0000", "0.0000 0.0000 6.1270"], "supercell_matrix": [[2, 4, 0], [2, -2, 0], [-1, -2, -2]], "nearest_image_Å": 13.6}, "run_times": ["a rough start in PBEsol or PBEsol+U, an HSE06 relaxation, and the couplings in HSE06 and then in the three other methods, in VASP (120 atoms): 10,356 s on 16 vCPUs (AMD EPYC)."]}